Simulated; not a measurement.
{"formula": "MnNpCl5", "space_group": "C2/c", "property": "electric field gradients and quadrupole couplings", "method": {"name": "r²SCAN+U (U = 1.7 eV on Mn and 1 eV on Np)", "program": "dft", "known_error": "In our tests on 74 crystals, none a known magnet or with a U, 83 quadrupole couplings lay typically 10% from the measured ones, but small ones can be far off, and in four salts with nearly degenerate d orbitals Fe's Mössbauer splittings were mostly 1.6 to 3 times too large."}, "notes": ["The gradients are for atoms at rest. Vzz is the tensor's principal value of largest size. A coupling is the size of eQVzz/h, for the isotope's tabulated quadrupole moment Q (Stone, IAEA, INDC(NDS)-0833, 2021). A site's number counts its element's sites in the structure's order.", "Spin–orbit coupling is left out, which can move the gradients at and beside Np. In our tests it moved some heavy elements' by next to nothing, and Bi's in Bi₂Se₃ by over half.", "The gradients are those of the magnetic state, whose order, uneven filling of the orbitals or slight distortion can give a site a gradient or an asymmetry that the structure's symmetry forbids. Where it makes a site's atoms differ, the largest is given. An NQR line leaves out the hyperfine field of that order, which would split it.", "The remaining notes are on the crystal's structure and ground state.", "The ground state's moments on neptunium are the spins alone, without the orbital moments that spin–orbit coupling brings. The real moments on neptunium, and their order, may be quite different, or they may vanish.", "In our tests on five chlorides and bromides, the gap in r²SCAN with a U was up to 1.5 eV too narrow.", "With spin–orbit coupling a gap in r²SCAN+U is usually too narrow, so it needn't be nearer the real one than the gap without.", "r²SCAN+U can choose the wrong magnetic order, or give one to a crystal that really has none."], "caution": "The crystal's structure or ground state is in some doubt; see the notes after the results.", "values": {"sites": {"Mn": {"Vzz_1e21_V_per_m2": -1.05, "asymmetry": 0.27, "isotope": "55Mn", "quadrupole_coupling_size_MHz": 8.34, "highest_NQR_line_MHz": 2.47}, "Np": {"Vzz_1e21_V_per_m2": null}, "Cl1": {"Vzz_1e21_V_per_m2": 6.47, "asymmetry": 0.2, "Vzz_axis": "at 15° to its shortest bond (to Np)", "isotope": "35Cl", "quadrupole_coupling_size_MHz": 12.8, "highest_NQR_line_MHz": 6.43}, "Cl2": {"Vzz_1e21_V_per_m2": 8.06, "asymmetry": 0.39, "Vzz_axis": "at 14° to its shortest bond (to Mn)", "isotope": "35Cl", "quadrupole_coupling_size_MHz": 15.9, "highest_NQR_line_MHz": 8.16}, "Cl3": {"Vzz_1e21_V_per_m2": 8.16, "asymmetry": 0.33, "Vzz_axis": "at 13° to its shortest bond (to Mn)", "isotope": "35Cl", "quadrupole_coupling_size_MHz": 16.1, "highest_NQR_line_MHz": 8.2}}}, "structure": {"cell": {"a": 10.858, "b": 9.605, "c": 10.312, "beta": 119.55}, "sites": [["Mn", "4e", 0, 0.1527, 0.25], ["Np", "4c", 0.25, 0.25, 0], ["Cl", "4e", 0, 0.6772, 0.25], ["Cl", "8f", 0.1201, 0.3042, 0.1665], ["Cl", "8f", 0.1605, 0.0235, 0.4638]], "relaxed_in": "r²SCAN+U (U = 1.7 eV on Mn and 1 eV on Np)", "starting_structure": "a calculated one from the Alexandria database"}, "ground_state": {"method": "r²SCAN+U", "program": "dft", "energy_above_hull_meV_per_atom": 112, "magnetic_order": "antiferromagnetic", "kind_of_order_is_decided_in_this_method": false}, "notes_on_the_results": {"notes": ["In 10²¹ V/m², Vzz comes out as −9.8 (asymmetry 0.67) at Np. That isn't given as a value, since the f shell may be partly filled, and this calculation can't be relied on for which of its orbitals are filled.", "By Löwdin's projections, Cl1's p orbital along the axis of Vzz holds 1.72 electrons, and the two across it 1.86 each on average; Cl2's p orbital along the axis of Vzz holds 1.77 electrons, and the two across it 1.89 each on average; Cl3's p orbital along the axis of Vzz holds 1.77 electrons, and the two across it 1.89 each on average. These counts move charge from anions to cations, so they compare only between sites with like neighbours, and to about 0.03 electron. In our tests an imbalance of under 0.2 electron followed the gradient poorly.", "The remaining notes are on the crystal's structure and ground state.", "The magnetic order is undecided, since the lowest states are too close to rank with confidence.", "The electrons with a U may settle in several states, and this is the lowest that a search found in this cell."]}, "run_times": {"this_property": ["r²SCAN+U single point with electric field gradients (28 atoms, 48 k-points, spin-polarised): 78 s on 16 vCPUs (Intel Xeon).", "r²SCAN+U single point (28 atoms, 48 k-points, spin-polarised): 2.2 min on 16 vCPUs (Intel Xeon).", "Together these used 57 vCPU-minutes."]}}